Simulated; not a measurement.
{"subject": "Diffusion of one Nb adatom on Re(0001)", "series": ["Adatoms on Re(0001), in which the adatom changes", "Nb adatoms on metals' close-packed faces, in which the substrate's metal changes"], "substrate": "The cell has Re₆₄ and one adatom, in 11.01 × 11.01 Å at 60°, and is 22.2 Å high. It was cut from the hcp crystal (a = 2.752 Å in r²SCAN+rVV10, and r²SCAN+rVV10's c/a of 1.618), with close-packed rows along x, and its lowest 32 atoms are held. The clean slab was relaxed in each semilocal method, also from one random shake, which found nothing lower by over 0.02 eV. No other reconstruction was tried, whatever the real face does.", "method": {"r²SCAN+rVV10": "Plane-wave PAW in the DFT code, with a cutoff of 450 eV (the middle of a smooth one), 3 × 3 k-points centred on Γ, Gaussian smearing of 0.15 eV extrapolated to zero, and a dipole correction. Spin is collinear, with a free moment. Each site and saddle is converged to 0.03 eV/Å on DFT's own forces, and each saddle's DFT curvature along its path is negative or nearly zero, unless a doubt says otherwise. Forces had an SCF tolerance of 1e-6 eV an atom, which is looser than the default. Each energy had the default, and the program's search for lower electronic states.", "PBEsol": "Converged in the same way at its own lattice constant (-0.0%), with a cutoff of 420 eV. Its points began at r²SCAN+rVV10's, and it had no search of its own for other sites or paths.", "RPBE": "Converged in the same way at its own lattice constant (+1.2%), with a cutoff of 420 eV. Its points began at r²SCAN+rVV10's, and it had no search of its own for other sites or paths.", "search": "The learned potential PET-MAD-S v1.6.0 and then PET-OMAD-S v1.0.0, corrected to this case's 14 r²SCAN+rVV10 points, proposed the structures. From 6 unlike places it found 2 sites and traced 2 paths between sites, and 4 exchanges with one surface atom, of which DFT followed the lowest if it came within about 0.6 eV of the hops. Every energy here is DFT's, but which sites a saddle joins, and the stability of each point in other directions, rest on that corrected potential. An exchange that DFT didn't follow can still end far below the adatom's lowest site.", "left_out": "The energies have no zero-point or thermal part, and no spin–orbit coupling. The cell is neutral, and the surface has no defects but those named."}, "known_errors": ["Against 87 measured barriers on flat faces, mostly of metals, r²SCAN+rVV10's median error is 26% (0.08 eV), more often too high than too low, which misses our mark of 20%. Between cases that share an adatom or a substrate and differ by over 0.1 eV, it has the right order in 169 of 186 pairs, with a mean error of 47% of the mean difference. The measurements have errors too, and those of different laboratories sometimes differ severalfold. On the 67 that all three have, the median errors are 25% in r²SCAN+rVV10, 26% in PBEsol and 19% in RPBE.", "Against 26 measured adsorption energies of metal atoms, nearly all on metals, r²SCAN+rVV10's median error is 26% (0.53 eV; always guessing the measured median gives 15%), and it binds too strongly in 21. That misses our mark of 10%.", "A harder search from other starts, begun on another potential, was made for 24 random cases of this sort. It changed none of 31 barriers by over 0.03 eV, and 2 more had a value in only one of the searches. Rearranged structures are only met by chance, and it met one over 0.1 eV below the usual search's lowest in 1 of those cases. In one its lowest site was 1.6 eV (20%) higher.", "In 15 random cases on flat metals, two more layers with a finer k-mesh and more vacuum changed barriers by a mean of 0.01 eV (2% of their mean size) and at most 0.03 eV, and adsorption energies by a mean of 0.04 eV (1% or less of their mean size) and at most 0.14 eV. In 1 case the larger cell gave no barrier. In one more the two cells' lowest sites were unlike structures, 2.8 eV apart.", "In 11 random cases on flat metals, a wider cell changed barriers by a mean of 0.01 eV (3% of their mean size) and at most 0.07 eV, and adsorption energies by a mean of 0.04 eV (1% of their mean size) and at most 0.11 eV. In one more the two cells' lowest sites were unlike structures, 1.1 eV apart."], "meanings": "An adsorption energy is from the clean slab and the free atom, and is negative where the atom binds. A barrier for hopping is the highest saddle on the lowest route that was found from the adatom's lowest site to a copy of it, less that site's energy. A structure counts as rearranged, and not as a site, if an atom of the slab has left its place, or if the adatom lies over 2 Å below where it would touch the slab from above (by covalent radii).", "energies_eV": {"barrier for hopping, in the easiest direction": {"r²SCAN+rVV10": 0.208, "PBEsol": 0.217, "RPBE": 0.206}, "adsorption energy": {"r²SCAN+rVV10": -6.16, "PBEsol": -6.931, "RPBE": -5.73}}, "agreement_between_methods": ["The barrier for hopping spans 0.011 eV among these 3 methods, or 5% of their mean size.", "The adsorption energy spans 1.201 eV among these 3 methods, or 19% of their mean size.", "They agree on the sign of each energy that more than one of them gives."], "rates_per_second": {"about": "At 25, 100, 250 and 400 °C, for crossing one copy of that saddle from the site that its barrier counts from, by transition-state theory with no tunnelling or recrossing. Every method takes r²SCAN+rVV10's prefactors, which treat the adatom alone, on a held slab, as a quantum harmonic oscillator. The prefactors haven't been checked against measurements, and an error of 0.1 eV in a barrier changes a rate 49-fold at 25 °C and 5.6-fold at 400 °C.", "hopping, in the easiest direction": {"prefactor": "2.4e12, 2.4e12, 2.4e12, 2.3e12 (from vibrations of 3.1, 3.1 and 7.6 THz at the site, and 4.4 and 7.0 THz across the saddle)", "r²SCAN+rVV10": "7.2e8, 3.7e9, 2.3e10, 6.5e10", "PBEsol": "5.1e8, 2.8e9, 1.9e10, 5.6e10", "RPBE": "7.8e8, 3.9e9, 2.4e10, 6.7e10", "fastest_over_slowest": "1.5, 1.4, 1.3, 1.2"}}, "routes_in_r²SCAN+rVV10": {"barrier for hopping, in the easiest direction": "Routes of this height span the whole plane. On the corrected potential one of them has 2 moves, of 1.6 and 1.6 Å, and advances by (-1.4, -2.4) Å."}, "sites_and_saddles_in_r²SCAN+rVV10": {"lowest site": {"place": "an hcp hollow (above an atom of the second layer)", "nearest_neighbours_A": "3 Re at 2.49", "height_over_the_clean_slab's_outermost_atom_A": 1.93, "most_displaced_atom_of_the_slab": "Re, by 0.09 Å", "adatom's_Bader_charge_e": 0.69, "adatom's_Hirshfeld_moment_muB": 0.0, "change_in_the_work_function_eV": -0.76, "atoms_around_the_adatom_A": "Nb 0.00 0.00 0.00; Re -1.43 -0.83 -1.86; Re 0.00 1.65 -1.86; Re 1.43 -0.83 -1.86; Re -2.73 1.58 -1.91; Re 2.73 1.58 -1.91; Re 0.00 -3.15 -1.91; Re 0.00 0.00 -3.98"}, "saddle of the hop": {"energy_over_the_lowest_site_eV": 0.208, "place": "a bridge", "nearest_neighbours_A": "2 Re at 2.40", "height_over_the_clean_slab's_outermost_atom_A": 1.91, "most_displaced_atom_of_the_slab": "Re, by 0.13 Å", "adatom's_Bader_charge_e": 0.65, "adatom's_Hirshfeld_moment_muB": 0.27, "cell's_moment_muB": 0.45, "change_in_the_work_function_eV": -0.79, "adatom's_rough_share_of_the_motion_along_the_path": 0.94, "atoms_around_the_adatom_A": "Nb 0.00 0.00 0.00; Re 0.76 1.29 -1.88; Re -0.73 -1.30 -1.88; Re -2.04 1.18 -1.81; Re 2.05 -1.18 -1.83; Re 0.69 -0.40 -3.97; Re 3.44 1.19 -1.91; Re 0.69 -3.57 -1.91; Re -0.71 3.59 -1.92; Re -3.46 -1.18 -1.92"}, "other site 1": {"energy_over_the_lowest_site_eV": 0.027, "place": "an fcc hollow (above no atom of the second layer)", "nearest_neighbours_A": "3 Re at 2.49", "height_over_the_clean_slab's_outermost_atom_A": 1.93, "most_displaced_atom_of_the_slab": "Re, by 0.10 Å", "adatom's_Bader_charge_e": 0.66, "adatom's_Hirshfeld_moment_muB": 0.0, "change_in_the_work_function_eV": -0.82, "atoms_around_the_adatom_A": "Nb 0.00 0.00 0.00; Re 0.00 -1.66 -1.86; Re -1.44 0.83 -1.86; Re 1.44 0.83 -1.86; Re -2.76 -1.59 -1.91; Re 0.00 3.18 -1.91; Re 2.76 -1.59 -1.91"}}, "clean_surface": {"work_function_eV": {"r²SCAN+rVV10": 5.11, "PBEsol": 5.07, "RPBE": 4.8}, "top_layer's_d_band_centre_from_the_Fermi_level_eV": {"r²SCAN+rVV10": {"Re": -0.39}}}, "free_atom": {"moment_muB": {"r²SCAN+rVV10": 5.0, "PBEsol": 5.0, "RPBE": 5.0}, "has_fractional_occupations_in": ["PBEsol"]}, "run_times": ["r²SCAN+rVV10 relaxation of a bulk metal in the DFT code (2 atoms): 15 s on 8 vCPUs (AMD EPYC).", "r²SCAN+rVV10 relaxation of a clean slab (64 atoms): 492 s on 16 vCPUs (AMD EPYC).", "search for sites and paths on the learned potential PET-MAD-S v1.6.0 (65 atoms): 388 s on 8 vCPUs (AMD EPYC).", "r²SCAN+rVV10 single points that steer the search in the DFT code, 2 runs (65 atoms): 23 to 29 s each on one H100.", "search for sites and paths on the learned potential PET-OMAD-S v1.0.0, corrected to the DFT points so far, 2 runs (65 atoms): 111 to 141 s each on 8 vCPUs (AMD EPYC).", "r²SCAN+rVV10 points that settle a minimum, and its search for lower states, in the DFT code, 2 runs (65 atoms): 43 to 64 s each on one H100.", "r²SCAN+rVV10 points that settle a saddle, and its search for lower states, in the DFT code (65 atoms): 54 s on one H100.", "r²SCAN+rVV10 single point of a clean slab, with the search for lower states, in the DFT code (64 atoms): 367 s on 16 vCPUs (AMD EPYC).", "r²SCAN+rVV10 states of a free atom in the DFT code (1 atoms): 89 s on 8 vCPUs (AMD EPYC).", "r²SCAN+rVV10 single points for the adatom's vibrations in the DFT code, 2 runs (65 atoms): 34 to 46 s each on one H100.", "PBEsol relaxation of a bulk metal in the DFT code (2 atoms): 9 s on 8 vCPUs (AMD EPYC).", "PBEsol relaxation of a clean slab, 2 runs (64 atoms): 19 to 189 s each on 16 vCPUs (AMD EPYC).", "PBEsol single point of a clean slab, with the search for lower states, in the DFT code (64 atoms): 184 s on 16 vCPUs (AMD EPYC).", "PBEsol states of a free atom in the DFT code (1 atoms): 28 s on 8 vCPUs (AMD EPYC).", "PBEsol points that settle a minimum, and its search for lower states, in the DFT code, 2 runs (65 atoms): 26 to 35 s each on one H100.", "PBEsol points that settle a saddle, and its search for lower states, in the DFT code (65 atoms): 34 s on one H100.", "RPBE relaxation of a bulk metal in the DFT code (2 atoms): 8 s on 8 vCPUs (AMD EPYC).", "RPBE relaxation of a clean slab, 2 runs (64 atoms): 14 to 177 s each on 16 vCPUs (AMD EPYC).", "RPBE single point of a clean slab, with the search for lower states, in the DFT code (64 atoms): 188 s on 16 vCPUs (AMD EPYC).", "RPBE states of a free atom in the DFT code (1 atoms): 17 s on 8 vCPUs (AMD EPYC).", "RPBE points that settle a minimum, and its search for lower states, in the DFT code, 2 runs (65 atoms): 37 to 46 s each on one H100.", "RPBE points that settle a saddle, and its search for lower states, in the DFT code (65 atoms): 34 s on one H100."]}